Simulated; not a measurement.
{"formula": "CdP2O6", "space_group": "Pbca", "property": "refractive index and optical absorption", "method": {"name": "r²SCAN by independent particles, moved to HSE06's gap, without excitons, local fields, phonons or spin–orbit coupling", "program": "dft", "known_error": "In our tests on 54 crystals with direct gaps over 1.2 eV, it missed the refractive index measured below the gap by 3% on average, while Abbe numbers were about a quarter too high, and absorption near the edge was often only half the measured."}, "notes": ["The onsets share the error of HSE06's gap. In our tests on 19 crystals other than halides to which it gave over 6 eV, HSE06 missed the measured gap, mostly an edge of absorption, by 0.65 eV on average, and was usually too narrow.", "The remaining notes are on the crystal's structure and ground state.", "The gap in r²SCAN is typically 20 to 30% too narrow, by our tests."], "values": {"refractive_index_at_long_wavelengths": 1.63, "electronic_permittivity": 2.65, "refractive_index_at_589_nm": 1.64, "refractive_index_at_589_nm_by_polarisation": {"along a": 1.64, "along b": 1.65, "along c": 1.63}, "birefringence_at_long_wavelengths": 0.018, "birefringence_at_589_nm": 0.019, "abbe_number": 73, "onset_of_direct_absorption_at_1_per_μm_eV": 6.62, "onset_above_band_gap_eV": 0.55, "onset_of_direct_absorption_at_10_per_μm_eV": 7.63, "direct_absorption_at_589_nm_per_μm": 0, "efficiency_of_an_ideal_solar_cell_0.5_μm_thick_by_direct_absorption_percent": 0.0}, "structure": {"cell": {"a": 7.043, "b": 9.642, "c": 13.689}, "sites": [["Cd", "8c", 0.0515, 0.008, 0.2063], ["P", "8c", 0.0838, 0.6988, 0.097], ["P", "8c", 0.1855, 0.7107, 0.8938], ["O", "8c", 0.0157, 0.7039, 0.3722], ["O", "8c", 0.1375, 0.6529, 0.6032], ["O", "8c", 0.1405, 0.598, 0.1757], ["O", "8c", 0.1422, 0.1845, 0.4121], ["O", "8c", 0.1584, 0.6341, 0.9968], ["O", "8c", 0.2439, 0.6002, 0.8223]], "relaxed_in": "r²SCAN", "starting_structure": "a calculated one from the Materials Project"}, "ground_state": {"method": "r²SCAN", "program": "dft", "energy_above_hull_meV_per_atom": 0, "magnetic_order": "none"}, "notes_on_the_results": {"notes": ["Every transition is moved up by 1.22 eV, which makes the least direct gap 6.06 eV, as in HSE06. That is also its band gap.", "The transition across r²SCAN's least direct gap, at Γ, is weak: its Kane energy 2|p|²/m is 0.10 eV, as a mean over polarisations (0.00 along a, 0.00 along b and 0.31 along c). The first transition at that point whose mean Kane energy is 1 eV or more lies 1.38 eV higher.", "Direct absorption that is under 1 per μm, but can still matter in a thick piece, begins at the least direct gap of 6.06 eV.", "Some polarisation reaches 1 per μm at 6.54 eV, and at 6.65 eV all of them do, a spread of 0.11 eV. By axis, it is first reached at 6.63 eV along a, 6.54 eV along b and 6.65 eV along c.", "Up to 13 eV, the mean ε₂, smoothed by 0.1 eV, has peaks of 1.1 at 8.6 eV and 3.5 at 11.6 eV."]}, "run_times": {"this_property": ["HSE06 single point with band energies (72 atoms, 8 k-points, bands at 4 k-points): 91 s on 32 vCPUs (Intel Xeon).", "r²SCAN single point with independent-particle optics (72 atoms, 16 k-points, 467 bands, k·p interpolation between the k-points): 3.7 min on 16 vCPUs (Intel Xeon).", "r²SCAN single point with independent-particle optics (72 atoms, 16 k-points, 1 k-point for the optics, 130 empty bands): 83 s on 16 vCPUs (Intel Xeon).", "Together these used 2.2 vCPU-hours."]}}